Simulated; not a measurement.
{"formula": "VFeZn", "space_group": "P3m1", "property": "Bader charges", "method": {"name": "r²SCAN, with Bader's analysis of the density", "program": "our DFT code", "known_error": "In our tests on over 100 crystals, our DFT code's and VASP's mean charges of an element differed by 0.01 e in the median, and by about 0.3 e at most, in perchlorates, where our DFT code's match a calculation with all the electrons."}, "notes": ["A Bader charge is not an oxidation state: in a salt it's usually smaller, and in an alloy it also counts how the atoms share the space.", "Our own script averages the atoms' charges, and gives any maximum of the density on a bond between two like atoms of a non-metal or metalloid to those atoms.", "Electrons between the atoms, as in an electride, count as an atom's unless the density has a maximum there.", "The remaining notes are on the crystal's structure and ground state.", "r²SCAN puts the magnetic metals Cr, Fe and Co too low in energy beside many of their compounds, so one that has been made can seem unstable, most of all where that element is among its competing phases.", "r²SCAN can give a metal moments that are too large, or that the real one lacks, and can choose the wrong order."], "structure": {"cell": {"a": 4.188, "c": 2.509}, "sites": [["V", "1a", 0, 0, 0], ["Fe", "1b", "1/3", "2/3", 0.2702], ["Zn", "1c", "2/3", "1/3", 0.5793]], "relaxed_in": "r²SCAN", "starting_structure": "a calculated one from the Alexandria database"}, "values": {"mean_charges_e": {"V": 0.67, "Fe": -0.35, "Zn": -0.32}, "mean_basin_volumes_Å3": {"V": 11.3, "Fe": 13.5, "Zn": 13.3}}, "ground_state": {"method": "r²SCAN", "program": "our DFT code", "energy_above_hull_meV_per_atom": 94, "magnetic_order": "ferrimagnetic"}, "run_times": {"this_property": ["Our DFT code, r²SCAN single point with Bader charges (3 atoms, 6,318 k-points, spin-polarised): 4.7 min on 4 vCPUs (Intel Xeon)."]}}